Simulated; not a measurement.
{"formula": "Ti4SnC2Bi", "space_group": "P-6m2", "property": "electric field gradients and quadrupole couplings", "method": {"name": "r²SCAN", "program": "our DFT code", "known_error": "In our tests on 74 crystals, 83 quadrupole couplings of various elements lay typically 10% from the measured ones, and within 25% four times in five, though small ones can be far off."}, "notes": ["The gradients are for atoms at rest. Vzz is the tensor's principal value of largest size. A coupling is the size of eQVzz/h, for the isotope's tabulated quadrupole moment Q (Stone, IAEA, INDC(NDS)-0833, 2021, and for Bi arXiv:2503.19488). A site's number counts its element's sites in the structure's order. The gradients are calculated with harder PAW data than usual, which can change the gradients at elements other than Bi by about a tenth.", "Spin–orbit coupling is left out, which can move the gradients at and beside Sn and Bi. In our tests it moved some heavy elements' by next to nothing, and Bi's in Bi₂Se₃ by over half."], "caution": "Some of these results are doubtful; see the notes after them.", "values": {"sites": {"Ti1": {"Vzz_1e21_V_per_m2": 3.13, "asymmetry": 0.0, "isotope": "49Ti", "quadrupole_coupling_size_MHz": 18.7, "highest_NQR_line_MHz": 4.0}, "Ti2": {"Vzz_1e21_V_per_m2": 2.08, "asymmetry": 0.0, "isotope": "49Ti", "quadrupole_coupling_size_MHz": 12.4, "highest_NQR_line_MHz": 2.66}, "Sn": {"Vzz_1e21_V_per_m2": -33.5, "asymmetry": 0.0}, "C": {"Vzz_1e21_V_per_m2": 0.23, "asymmetry": 0.0}, "Bi": {"Vzz_1e21_V_per_m2": -60.0, "asymmetry": 0.0, "Vzz_axis": "along c", "isotope": "209Bi", "quadrupole_coupling_size_MHz": 613, "highest_NQR_line_MHz": 102}}}, "structure": {"cell": {"a": 3.225, "c": 13.702}, "sites": [["Ti", "2g", 0, 0, 0.3258], ["Ti", "2h", "1/3", "2/3", 0.1689], ["Sn", "1a", 0, 0, 0], ["C", "2i", "2/3", "1/3", 0.2487], ["Bi", "1d", "1/3", "2/3", 0.5]], "relaxed_in": "r²SCAN", "starting_structure": "a calculated one from the Open Quantum Materials Database"}, "ground_state": {"method": "r²SCAN", "program": "our DFT code", "energy_above_hull_meV_per_atom": 45, "magnetic_order": "none"}, "repeats": [{"of": "a calculation of field gradients", "report": ["Electric field gradients at Bi, by VASP in r²SCAN, for the crystal at rest. Vzz is the tensor's principal value of largest size, in 10²¹ V/m², and η its asymmetry. C_Q is the size of eQVzz/h, for ²⁰⁹Bi, which has spin 9/2 and Q = −422 mb. Every atom is held where it was in our DFT code's calculation of the field gradients.", "Bi: Vzz = −53.5 along c and η = 0, so ²⁰⁹Bi has C_Q = 546 MHz and its highest NQR line at 91.1 MHz. A coarser mesh of k-points changes it by 5%.", "Vzz at other sites: Ti1 +3.08, Ti2 +2.04, Sn −30.0, C +0.19.", "Spin–orbit coupling is left out, which can move the gradients at and beside Sn and Bi.", "In our tests in r²SCAN, gradients of over 10²¹ V/m² differed between the two codes by 2.5% in the median, and by 14% or more at one site in ten. At Bi, our DFT code's come from harder PAW data than its usual ones.", "The number of sites follows from the structure, which the repeat holds, so it isn't checked."]}], "notes_on_the_results": {"notes": ["At Bi, a coarser mesh of k-points changes the gradient by 5%.", "By Löwdin's projections, Bi's p orbital along the axis of Vzz holds 1.40 electrons, and the two across it 1.07 each on average. These counts move charge from anions to cations, so they compare only between sites with like neighbours, and to about 0.03 electron. In our tests such counts followed large changes of a gradient, but not always those of about 10%.", "At Ti1, Ti2, Sn and C, a coarser mesh of k-points may change the gradient by up to a quarter, or by 0.04 × 10²¹ V/m² where it is small."]}, "run_times": {"this_property": ["Our DFT code, r²SCAN single point with electric field gradients (8 atoms, 3,750 k-points, 800 eV cutoff): 35 s on 16 vCPUs (AMD EPYC).", "Our DFT code, r²SCAN single point with electric field gradients (8 atoms, 2,000 k-points, 800 eV cutoff): 61 s on 4 vCPUs (AMD EPYC).", "Our DFT code, r²SCAN single point (8 atoms, 900 k-points): 26 s on 4 vCPUs (AMD EPYC).", "Together these used 15 vCPU-minutes."]}}